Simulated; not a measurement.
{"formula": "Ba3PdBi", "space_group": "P2_1/m", "property": "electric field gradients and quadrupole couplings", "method": {"name": "r²SCAN+rVV10", "program": "our DFT code", "known_error": "In our tests on 74 crystals, none a known magnet or with a U, 83 quadrupole couplings lay typically 10% from the measured ones, but small ones can be far off, and in four salts with nearly degenerate d orbitals Fe's Mössbauer splittings were mostly 1.6 to 3 times too large."}, "notes": ["The gradients are for atoms at rest. Vzz is the tensor's principal value of largest size. A coupling is the size of eQVzz/h, for the isotope's tabulated quadrupole moment Q (Stone, IAEA, INDC(NDS)-0833, 2021, and for Bi arXiv:2503.19488). A site's number counts its element's sites in the structure's order. The gradients are calculated with harder PAW data than usual, which can change the gradients at elements other than Bi by about a tenth.", "Spin–orbit coupling is left out, which can move the gradients at and beside Bi. In our tests it moved some heavy elements' by next to nothing, and Bi's in Bi₂Se₃ by over half.", "The gradient at Pd is what is left of large parts that cancel. In our repeats of gradients over 0.3 × 10²¹ V/m² that passed our other checks, our DFT code's and VASP's sizes differed by over a quarter at 3 of 36 sites of Pd and 12 of 55 of Pt.", "The gradients are those of the magnetic state, whose order, uneven filling of the orbitals or slight distortion can give a site a gradient or an asymmetry that the structure's symmetry forbids. Where it makes a site's atoms differ, the largest is given. An NQR line leaves out the hyperfine field of that order, which would split it."], "caution": "Some of these results are doubtful; see the notes after them.", "structure": {"cell": {"a": 9.126, "b": 4.819, "c": 9.592, "beta": 95.44}, "sites": [["Ba", "2e", 0.0925, 0.25, 0.321], ["Ba", "2e", 0.2854, 0.25, 0.9612], ["Ba", "2e", 0.636, 0.25, 0.3928], ["Pd", "2e", 0.14, 0.25, 0.6471], ["Bi", "2e", 0.617, 0.25, 0.773]], "relaxed_in": "r²SCAN+rVV10", "starting_structure": "a calculated one from the Alexandria database"}, "values": {"sites": {"Ba1": {"Vzz_1e21_V_per_m2": 9.52, "asymmetry": 0.06, "isotope": "137Ba", "quadrupole_coupling_size_MHz": 54.3, "highest_NQR_line_MHz": 27.2}, "Ba2": {"Vzz_1e21_V_per_m2": -9.02, "asymmetry": 0.33, "isotope": "137Ba", "quadrupole_coupling_size_MHz": 51.5, "highest_NQR_line_MHz": 26.2}, "Ba3": {"Vzz_1e21_V_per_m2": 8.36, "asymmetry": 0.27, "isotope": "137Ba", "quadrupole_coupling_size_MHz": 47.7, "highest_NQR_line_MHz": 24.2}, "Pd": {"Vzz_1e21_V_per_m2": -2.07, "asymmetry": 0.35, "isotope": "105Pd", "quadrupole_coupling_size_MHz": 33.1, "highest_NQR_line_MHz": 9.7}, "Bi": {"Vzz_1e21_V_per_m2": -14.5, "asymmetry": 0.13, "Vzz_axis": "along b", "isotope": "209Bi", "quadrupole_coupling_size_MHz": 148, "highest_NQR_line_MHz": 24.6}}}, "ground_state": {"method": "r²SCAN+rVV10", "program": "our DFT code", "energy_above_hull_meV_per_atom": 97, "magnetic_order": "ferromagnetic", "kind_of_order_is_decided_in_this_method": false}, "notes_on_the_results": {"notes": ["By Löwdin's projections, Bi's p orbital along the axis of Vzz holds 1.32 electrons, and the two across it 1.28 each on average. These counts move charge from anions to cations, so they compare only between sites with like neighbours, and to about 0.03 electron. In our tests an imbalance of under 0.2 electron followed the gradient poorly.", "At Ba1, Ba2, Ba3 and Pd, a coarser mesh of k-points may change the gradient by up to a quarter, or by 0.04 × 10²¹ V/m² where it is small.", "The remaining notes are on the crystal's structure and ground state.", "The magnetic order is undecided, since a rougher run with opposed spins, which are slight within the atomic spheres, ended near or below parallel spins and wasn't followed up. DFT often gives a metal weak moments that the real one lacks, so this one's may not be real."]}, "run_times": {"this_property": ["Our DFT code, r²SCAN+rVV10 single point with electric field gradients, 2 runs (10 atoms, spin-polarised, 800 eV cutoff): 6.2 min (450 k-points) and 46 min (980 k-points) on 16 vCPUs (AMD EPYC).", "Our DFT code, r²SCAN+rVV10 single point (10 atoms, 210 k-points, spin-polarised): 1.7 min on 16 vCPUs (AMD EPYC).", "Together these used 14 vCPU-hours."]}}